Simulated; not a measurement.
{"formula": "Y4Fe3B6", "space_group": "C2/m", "property": "surface energy and work function", "of": {"face": "(1 0 0)", "terminations": ["Y, with FeB2 at 0.50 Å beneath it as cut", "Fe, with 2 B at 0.35 Å beneath it as cut"]}, "method": {"name": "r²SCAN on a slab", "program": "dft", "known_error": "In our r²SCAN tests on four faces of Fe and Ni, work functions were 0.25 to 1.0 eV too low, and Fe's mean surface energy matched measurement; other magnets' are untested."}, "notes": ["The slab was started in the crystal's magnetic order, and no other was tried at the face.", "The surface stress is rough: in our test on one face of a metal, it went from 0.8 to 1.9 N/m with the mesh and the thickness.", "The moments are sizes, for each element's outermost atoms, however deep those lie. Each is within a sphere whose radius is about 0.4 of its atom's shortest bond, so a change in that bond at the face changes the value by that alone.", "The cut breaks 14.9 Y–B (2.64 to 2.66 Å), 14.9 Y–Fe (3.05 to 3.23 Å), 9.9 Y–Y (3.09 to 3.55 Å), 5.0 B–B (1.79 Å), 5.0 Fe–B (2.15 Å) and 2.5 Fe–Fe (2.47 Å) bonds per nm², for the two new faces together.", "The slab's two sides differ, so its energy and stress are their means, and any pair of numbers is in the order of the terminations.", "The slab is bare and stoichiometric. A learned potential (PET-OMat) chose its cut and starting positions, from which r²SCAN relaxed it, with its middle held. A reconstruction may have been missed, and no other thickness was tried.", "The remaining notes are on the crystal's structure and ground state.", "r²SCAN puts the magnetic metals Cr, Fe and Co too low in energy beside many of their compounds, so one that has been made can seem unstable, most of all where that element is among its competing phases.", "r²SCAN can give a metal moments that are too large, or that the real one lacks, and can choose the wrong order."], "caution": "The crystal's structure or ground state is in some doubt; see the notes after the results.", "structure": {"cell": {"a": 9.312, "b": 5.346, "c": 7.526, "beta": 105.2}, "sites": [["Y", "4i", 0.2244, 0, 0.769], ["Y", "4i", 0.4444, 0, 0.2318], ["Fe", "2a", 0, 0, 0], ["Fe", "4i", 0.1279, 0, 0.3315], ["B", "4h", 0, 0.1679, 0.5], ["B", "8j", 0.1669, 0.334, 0.5013]], "relaxed_in": "r²SCAN", "starting_structure": "a calculated one from the Materials Project", "slab": {"atoms": 78, "thickness_A": 13.5, "surface_cell": {"a": 5.35, "b": 15.05, "gamma": 90.0}}}, "values": {"mean_surface_energy_J_per_m2": 1.79, "work_function_eV": [2.55, 3.6], "mean_tensile_surface_stress_averaged_over_directions_N_per_m": 1.9, "outer_atoms_move_out_from_slab_middle_A": [{"Y": 0.15}, {"Fe": -0.06}], "moment_within_spheres_of_topmost_atoms_μB": [{"Fe": 2.91}, {"Fe": 2.72}], "their_moment_within_spheres_in_the_crystal_μB": [{"Fe": 3.02}, {"Fe": 1.89}]}, "ground_state": {"method": "r²SCAN", "program": "dft", "energy_above_hull_meV_per_atom": 75, "magnetic_order": "antiferromagnetic"}, "notes_on_the_results": {"notes": ["The remaining notes are on the crystal's structure and ground state.", "The crystal's relaxation began in space group R-3m with 13 atoms in the primitive cell, and didn't keep that symmetry.", "Against the structure on which the magnetic orders were first compared, the lowest one's relaxation strains the crystal by up to 8.2% and shifts atoms by up to 0.31 Å."]}, "run_times": {"this_property": ["The learned potential PET-OMat, first guess at the structure, which DFT may not use (26 atoms): 10 s on 4 vCPUs (AMD EPYC).", "The learned potential PET-OMat, screening and relaxations of candidate slabs, 4 runs: from 1.7 min (at most 96 atoms, 1 face) to 5.2 min (at most 165 atoms, 7 faces) on 16 vCPUs (AMD EPYC), summing to 12 min.", "r²SCAN relaxation in a fixed cell, 6 runs (spin-polarised, cell with vacuum): from 96 s (52 atoms, 28 k-points, 5 steps) to 18 min (78 atoms, 20 k-points, 11 steps) on 16 vCPUs (AMD EPYC), summing to 47 min.", "r²SCAN single point, 9 runs (spin-polarised): from 2.0 min (26 atoms, 594 k-points) to 15 min (78 atoms, 42 k-points, cell with vacuum) on 16 vCPUs (AMD EPYC), summing to 59 min.", "Together these used 31 vCPU-hours.", "These runs were for 6 cuts of its faces together."]}}